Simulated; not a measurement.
{"formula": "CaSiO3", "space_group": "P-1", "property": "surface energy and band edges", "of": {"face": "(0 1 1)", "termination": "O, with CaO2 at 0.40 Å beneath it as cut"}, "method": {"name": "r²SCAN on a slab, with HSE06 for the band edges that are marked so", "program": "dft", "known_error": "In our tests on ten faces, ionisation energies were on average 0.4 eV off in HSE06 and 0.8 in r²SCAN, and up to 1.1 and 1.7 too low (MgO), and seven faces' affinities 0.3 and 0.4 eV off on average, and up to 0.9 and 1.2; the surface energy is untested."}, "notes": ["The band edges are the crystal's own, and leave out the face's states in the gap.", "The cut breaks 19.3 Ca–O (2.28 to 2.67 Å) bonds per nm², for the two new faces together.", "The slab is bare and stoichiometric. A learned potential (PET-OMat) chose its cut and starting positions, from which r²SCAN relaxed it, with its middle held. A reconstruction may have been missed.", "The remaining notes are on the crystal's structure and ground state.", "A real form can lie above another if it is made at high pressure or temperature. DFT can also misrank two forms, as r²SCAN puts rutile above anatase, and hcp Co above bcc.", "The gap in r²SCAN is typically 20 to 30% too narrow, by our tests."], "structure": {"cell": {"a": 6.653, "b": 6.696, "c": 9.276, "alpha": 69.73, "beta": 83.48, "gamma": 75.99}, "sites": [["Ca", "2i", 0.0741, 0.4214, 0.3354], ["Ca", "2i", 0.238, 0.2554, 0.0005], ["Ca", "2i", 0.41, 0.7677, 0.3524], ["Si", "2i", 0.0428, 0.0219, 0.6988], ["Si", "2i", 0.2704, 0.7736, 0.9845], ["Si", "2i", 0.3927, 0.661, 0.7062], ["O", "2i", 0.0431, 0.7305, 0.4035], ["O", "2i", 0.1281, 0.6001, 0.0603], ["O", "2i", 0.1364, 0.0044, 0.8628], ["O", "2i", 0.1399, 0.1106, 0.264], ["O", "2i", 0.2449, 0.9012, 0.6135], ["O", "2i", 0.2677, 0.471, 0.7431], ["O", "2i", 0.386, 0.8432, 0.0946], ["O", "2i", 0.4127, 0.3831, 0.4058], ["O", "2i", 0.4534, 0.6898, 0.8648]], "relaxed_in": "r²SCAN", "starting_structure": "a measured one from the Crystallography Open Database", "slab": {"atoms": 90, "thickness_A": 18.1, "surface_cell": {"a": 6.65, "b": 9.37, "gamma": 86.5}}}, "values": {"surface_energy_J_per_m2": 0.81, "ionisation_energy_eV": 7.17, "electron_affinity_eV": 1.63, "ionisation_energy_hse06_eV": 7.97, "electron_affinity_hse06_eV": 1.37, "gap_at_face_eV": 4.62, "filled_surface_states_above_valence_top_eV": 0.8, "empty_surface_states_below_conduction_bottom_eV": 0.13, "tensile_surface_stress_averaged_over_directions_N_per_m": 0.7, "outer_atoms_move_out_from_slab_middle_A": {"O": -0.02}}, "ground_state": {"method": "r²SCAN", "program": "dft", "energy_above_hull_meV_per_atom": 14, "magnetic_order": "none"}, "notes_on_the_results": {"notes": ["The remaining notes are on the crystal's structure and ground state.", "The crystal lies 14 meV per atom above another structure of this formula, a measured one (COD 9005777) in space group P-1 too but with its atoms arranged differently."]}, "run_times": {"this_property": ["The learned potential PET-OMat, first guess at the structure, which DFT may not use (30 atoms): 9 s on 4 vCPUs (AMD EPYC).", "The learned potential PET-OMat, screening and relaxations of candidate slabs, 4 runs: from 3.1 min (at most 128 atoms, 1 face) to 17 min (at most 128 atoms, 14 faces) on 16 vCPUs, summing to 29 min.", "r²SCAN relaxation in a fixed cell, 6 runs (cell with vacuum): from 76 s (60 atoms, 6 k-points, 6 steps) to 4.7 min (90 atoms, 6 k-points, 8 steps) on 16 vCPUs, summing to 15 min.", "r²SCAN single point, 12 runs: from 5 s (30 atoms, 36 k-points) to 57 s (90 atoms, 12 k-points, cell with vacuum) on 16 vCPUs, summing to 5.7 min.", "r²SCAN single point with band energies, 3 runs (90 atoms, cell with vacuum): from 87 s (12 k-points, bands at 20 k-points) to 2.1 min (9 k-points, bands at 17 k-points) on 16 vCPUs (AMD EPYC), summing to 5.5 min.", "r²SCAN single point with band energies, 2 runs (30 atoms, bands at 1 k-point): 18 s (18 k-points) and 22 s (24 k-points) on 4 vCPUs (AMD EPYC).", "HSE06 single point with band energies (30 atoms, 18 k-points, bands at 1 k-point): 61 s on 16 vCPUs (AMD EPYC).", "HSE06 single point, 3 runs (60 atoms, 4 k-points, cell with vacuum): 7.2 to 15 min each on 16 vCPUs (AMD EPYC), summing to 37 min.", "Together these used 25 vCPU-hours.", "These runs were for 3 cuts of its faces together."]}}